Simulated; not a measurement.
{"formula": "K2CeCuCl8", "space_group": "P-1", "property": "magnetic ground state among collinear orders", "method": {"name": "r²SCAN+rVV10", "program": "dft", "known_error": "On insulators without a U in our tests, it told rightly whether a magnet has a net moment or is an antiferromagnet in 124 of 135, missed measured ordered moments by 0.4 μB on average, and gave an order to 9 of 22 that really have none. Its competing phases and elements may have used any of our builds. Put on one zero, their energies agreed within 0.13 meV per atom in nine of ten, but about one magnetic run in fifty ended in another state."}, "notes": ["The moments are spins alone, and a site's is that within a sphere whose radius is about 0.4 of its atom's shortest bond.", "A label such as Cl1 counts that element's sites, in the structure's order.", "r²SCAN binds monovalent Cu in halides too weakly against divalent Cu and the metal, by 0.3 to 0.5 eV for each Cu atom in our tests against measurement. So it makes the real CuCl, CuBr and CuI unstable, and halides with less Cu too stable.", "Without a U, the gap in r²SCAN+rVV10 of a compound with moments on an open d shell can be several times too narrow."], "caution": "Some of these results are doubtful; see the notes after them.", "values": {"magnetic_order": "antiferromagnetic", "kind_of_order_is_decided_in_this_method": true, "net_moment_μB_per_formula_unit": 0.0, "site_moments_μB": {"Cu": [0.58, -0.58], "Cl1": [0.07, -0.07], "Cl2": [0.08, -0.08]}, "list_of_orders": [{"order": "the ground state's order (spins opposed in all of the Cu–Cu pairs at 6.63 Å, none at 7.11 Å and none at 8.01 Å)", "energy_meV_per_magnetic_atom": -1.4}, {"order": "spins opposed in all of the Cu–Cu pairs at 6.63 Å, all at 7.11 Å and none at 8.01 Å", "energy_meV_per_magnetic_atom": -1.4}, {"order": "spins opposed in none of the Cu–Cu pairs at 6.63 Å, none at 7.11 Å and all at 8.01 Å", "energy_meV_per_magnetic_atom": -1.0}, {"order": "spins opposed in none of the Cu–Cu pairs at 6.63 Å, all at 7.11 Å and all at 8.01 Å", "energy_meV_per_magnetic_atom": -0.9}, {"order": "parallel spins", "energy_meV_per_magnetic_atom": 0}]}, "structure": {"cell": {"a": 6.626, "b": 7.112, "c": 8.012, "alpha": 74.83, "beta": 71.61, "gamma": 73.36}, "sites": [["K", "2i", 0.4029, 0.3616, 0.3226], ["Ce", "1a", 0, 0, 0], ["Cu", "1b", 0, 0, 0.5], ["Cl", "2i", 0.1569, 0.6789, 0.5523], ["Cl", "2i", 0.2362, 0.041, 0.2017], ["Cl", "2i", 0.201, 0.6276, 0.0176], ["Cl", "2i", 0.2783, 0.087, 0.6921]], "relaxed_in": "r²SCAN+rVV10", "starting_structure": "a calculated one from the Alexandria database"}, "ground_state": {"method": "r²SCAN+rVV10", "program": "dft", "energy_above_hull_meV_per_atom": 45}, "notes_on_the_results": {"notes": ["By their coarse meshes of k-points, the list's energies can be several meV off.", "Spins are opposed in all of the Cu–Cu pairs at 6.63 Å and in none at 7.11 Å. The spins form alternating (100) layers, 6.1 Å apart. With its spins parallel, the net moment is 1.00 μB per formula unit, which counts the spin outside the spheres too.", "This is the lowest state found from 13 collinear starts. The list's distances and energies, per Cu, are from rougher runs with fewer k-points, on the structure relaxed from parallel spins. With the full k-points, and relaxed only where that promised a gain, this state lies 1.4 meV per Cu below parallel spins. Relaxing this order promised next to no gain, so its structure is the one to which the parallel start relaxed. The list leaves out further states, from 0.0 up."]}}